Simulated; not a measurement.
{"formula": "ZrMo2O8", "space_group": "Pmn2_1", "property": "second-order optical susceptibility", "method": {"name": "r²SCAN perturbation theory to third order, for the electrons at low frequency with the ions held", "program": "The DFT code, with our own scripts for the figures over directions", "known_error": "In our tests on 17 crystals with gaps over 1.5 eV in r²SCAN, a main entry was typically 15% from the one measured with infrared light and at worst 3 times it, in NaNO₂, and small entries were far rougher."}, "notes": ["The response has local fields but no excitons, and keeps r²SCAN's own gap, which is about 3.7 eV on its k-mesh, though a mesh can miss the band edges.", "d is half of χ⁽²⁾, in Voigt's notation with x, y and z along a, b and c. Symmetry, and Kleinman's at low frequency, gives the entries that aren't listed, and all change sign in the inverted crystal.", "A powder's d is Kurtz and Perry's root mean square over orientations, which ignores phase matching. The largest d is a size, without its sign.", "The remaining notes are on the crystal's structure and ground state.", "A real form can lie above another if it is made at high pressure or temperature. DFT can also misrank two forms, as r²SCAN puts rutile above anatase, and hcp Co above bcc.", "In a wide-gap oxide of Ti, V, Nb, Ta, Mo or W, the gap in r²SCAN is typically 0 to 15% below the measured edge of absorption, by our tests."], "caution": "The crystal's structure or ground state is in some doubt; see the notes after the results.", "values": {"powder_d_pm_per_V": 1.25, "largest_d_with_pump_and_harmonic_polarised_alike_pm_per_V": 2.64, "light_polarised_for_that_d": "along c", "d_pm_per_V": {"d33": -2.64, "d31": -0.48, "d32": -0.12}, "refractive_indices_for_light_polarised": {"along a": 1.893, "along b": 1.829, "along c": 1.861}, "miller_ratio_pm_per_V": 0.084}, "structure": {"cell": {"a": 5.908, "b": 7.34, "c": 9.195}, "sites": [["Zr", "2a", 0, 0.2389, 0], ["Mo", "2a", 0, 0.0781, 0.4012], ["Mo", "2a", 0, 0.5459, 0.6759], ["O", "2a", 0, 0.127, 0.2119], ["O", "2a", 0, 0.2757, 0.4992], ["O", "2a", 0, 0.3495, 0.7952], ["O", "2a", 0, 0.724, 0.7926], ["O", "4b", 0.2433, 0.9454, 0.447], ["O", "4b", 0.2455, 0.4197, 0.0725]], "relaxed_in": "r²SCAN", "starting_structure": "a calculated one from the Materials Project"}, "ground_state": {"method": "r²SCAN", "program": "dft", "energy_above_hull_meV_per_atom": 8, "magnetic_order": "none"}, "notes_on_the_results": {"notes": ["Miller's ratio is the powder's d over the cube of the mean linear susceptibility. The run bounds its own numerical error at 0.02 pm/V in an entry of d.", "The remaining notes are on the crystal's structure and ground state.", "The crystal lies 8 meV per atom above another structure of this formula, a measured one (COD 1540280) in space group C2/c."]}, "run_times": {"this_property": ["r²SCAN DFPT Raman tensors and χ⁽²⁾ with their ground state (22 atoms, 18 k-points, 96-point k-mesh for the field's response in a reduced basis): 7.5 min on 16 vCPUs (AMD EPYC)."]}}